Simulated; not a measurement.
{"formula": "BeTe", "space_group": "P6_3mc", "property": "point defect", "of": {"defect": "Be vacancy"}, "method": {"name": "r²SCAN supercell at one k-point, searched from several starting structures in PBEsol, corrected for its size, and set against HSE06's band edges", "program": "VASP 6.6.1, with our DFT code for the band edges and the permittivity, and pydefect 0.10.1 for the correction"}, "notes": ["Charges from +2 to −2 were calculated, in a supercell of 48 atoms whose images lie 10.3 Å apart. There, at one mean-value k-point, away from Γ, VASP relaxed 26 defect structures with PBEsol, and then, with r²SCAN, the best at each charge that the defect held. A relaxation stops, often at its first step in the second functional, once it is predicted to gain under 4 meV more in the first or 8 meV in the second, and that gain is counted. One that runs out of steps may have up to 50 meV left. The size correction (after Kumagai and Oba) uses a static permittivity of 7.9 to 8.3 by axis.", "The remaining notes are on the crystal's structure and ground state.", "The gap in r²SCAN is typically 20 to 30% too narrow, by our tests.", "With spin–orbit coupling a gap in r²SCAN is usually too narrow, so it needn't be nearer the real one than the gap without."], "caution": "Some of these results are doubtful; see the notes after them.", "values": {"host_band_gap_eV": 2.92, "stable_charges": [0, -1, -2], "transition_levels": [{"charges": "0/-1", "above_valence_band_eV": 0.15, "below_conduction_band_eV": 2.76, "kind": "probably a shallow acceptor"}, {"charges": "-1/-2", "above_valence_band_eV": 0.61, "below_conduction_band_eV": 2.31}], "formation_energy_with_fermi_level_at_valence_band_top_eV": {"+2": 2.95, "0": 2.17, "-1": 2.32, "-2": 2.93}, "formation_energy_with_fermi_level_in_mid_gap_eV": 0.01, "growth_for_these_energies": {"favours_the_defect": "most", "chemical_potentials_from_elements_at_0_K_eV": {"Be": -0.92}, "in_equilibrium_with": ["elemental Te"]}, "opposite_growth": {"chemical_potentials_from_elements_at_0_K_eV": {"Be": 0.0}, "in_equilibrium_with": ["elemental Be"], "adds_to_formation_energy_eV": 0.92}, "unpaired_electrons": {"0": null, "-1": 1, "-2": 0}}, "structure": {"cell": {"a": 3.987, "c": 6.582}, "sites": [["Be", "2b", "1/3", "2/3", 0], ["Te", "2b", "1/3", "2/3", 0.3736]], "relaxed_in": "r²SCAN", "starting_structure": "a calculated one from the Materials Project"}, "ground_state": {"method": "r²SCAN", "program": "our DFT code", "energy_above_hull_meV_per_atom": 6, "magnetic_order": "none"}, "notes_on_the_results": {"notes": ["Aligned by the mean electrostatic potential, HSE06's valence-band top lies 0.28 eV below r²SCAN's, and its conduction-band bottom 0.07 eV above r²SCAN's, whose gap is 2.57 eV with the supercell's settings. These values leave out spin–orbit coupling, which narrows the ground state's gap by 0.29 eV. Unless it is said below, a deep level stays put while those edges move, so its depth changes by that edge's shift.", "No positive state was found to be stable in the gap (though the crossing (+2/0) lies only 0.39 eV inside the valence band). At a charge of 0 and −1 the hole has a wide orbital made of the band's own states, so that hole's energy is counted from the valence-band top, and moves with it from r²SCAN to HSE06.", "At a charge of −2, its 4 nearest Te (at first 2.45 Å away) move about 0.05 Å inwards. At a charge of −1, with one unpaired electron and 36% of the atoms' spin on two Te, its 4 nearest Te (at first 2.45 Å away) move about 0.05 Å inwards. At a charge of 0, with two unpaired electrons and 50% of the atoms' spin on four Te, its 4 nearest Te (at first 2.45 Å away) move about 0.05 Å inwards.", "At a charge of +2 it or the atoms near it can rearrange, but the best such structure that was found misses being stable by 0.78 eV where it comes nearest: one Te atom nearby moves 1.4 Å towards the site, and then has 1 Be at 2.58 Å and 2 Te at 2.86 to 2.91 Å.", "The following capture's numbers are only for information, and aren't settled, since a carrier has a wide orbital, which so small a cell confines. At a charge of −1 the defect can capture an electron from the conduction-band bottom, which frees 2.31 eV. The atoms then move, by 1.0 amu^½ Å in mass-weighted distance, and give 0.09 eV to phonons, so the emission peaks at 2.22 eV. Of that relaxation, 0.03 eV is the correction for the cell's size, mostly for the ions' polarisation beyond it. The motion and its forces are only those within the cell. They relax too little within the cell for the phonons' energy to be told from noise, but by a classical estimate the band is 0.16 eV wide at half its height at 300 K. As it came, that energy is 48 meV, for a Huang–Rhys factor of 1.8, which is only for information. The two states' parabolas cross 14.5 eV up, which is the classical barrier to capture without light. Any error in HSE06's gap passes into these energies.", "At a charge of 0 or above, the vacancy's holes can bond the anions around it in many ways. So further starting structures brought those anions together, or moved one towards the empty site. The most promising new structures, if any, were also relaxed in r²SCAN, and count where it finds them clearly lower. A still lower one isn't ruled out. The spin isn't settled, since with no unpaired electrons the charge of 0 lies only about 0.03 eV higher than with two.", "With the Fermi level less than 1.45 eV below the conduction-band bottom its energy is below zero, so it would form until it had pushed the Fermi level back.", "The level (0/−1) is probably shallow, since nearly all of its depth is the correction for the cell's size. Each charge's spin was chosen at a k-point that splits degenerate levels, and in PBEsol unless another came close there, so a higher one may be the true one. Only the nearest neighbours are listed, so longer bonds may be left out. HSE06 often makes so wide a gap too narrow, by a few tenths of an eV or, in the widest, by over 2 eV, so levels may lie further from one edge or both than is given, and one just inside the true gap may be missed. The edges' error also passes into the formation energies of charged states, and of those with a shallow or localised carrier.", "The remaining notes are on the crystal's structure and ground state.", "The crystal lies 6 meV per atom above another structure of this formula, one from the Materials Project in space group F-43m."], "on_the_method": {"known_error": "This sort of defect wasn't checked systematically, but donors' levels deeper than 0.1 eV were 0.4 eV from measured ones on average, and anion vacancies' 0.6 eV; formation energies were 0.5 eV off for Schottky and Frenkel pairs, nearly all in halides, and a like calculation of neutral oxygen vacancies was 0.8 eV off."}}, "run_times": {"this_property": ["Our DFT code, r²SCAN single point (4 atoms, 144 k-points): 3 s on 4 vCPUs (AMD EPYC).", "Our DFT code, HSE06 single point (4 atoms, 144 k-points): 9 s on 16 vCPUs (AMD EPYC).", "Our DFT code, r²SCAN single point with band energies (4 atoms, 320 k-points, bands at 4 k-points): 8 s on 4 vCPUs (AMD EPYC).", "Our DFT code, r²SCAN DFPT Γ-point phonons, permittivity and Born charges with their ground state (4 atoms, 144 k-points, 600-point k-mesh for the density and further k-points of its own for the field's response): 31 s on 4 vCPUs (AMD EPYC).", "pydefect, finite-size charge corrections, 24 runs: 2 to 3 s each on 4 vCPUs, summing to 52 s.", "Its runs, timed or not, include those on the perfect crystal, and any on an element, but not those behind its hull of competing phases."]}}